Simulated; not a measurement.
{"formula": "InGaP2", "space_group": "I-42d", "property": "Seebeck coefficient against doping and temperature", "of": {"carriers": "electrons"}, "method": {"name": "Boltzmann equation at a constant relaxation time, on r²SCAN's bands with spin–orbit coupling", "program": "The DFT code and BoltzTraP2 26.3.1"}, "notes": ["BoltzTraP2 interpolated the bands from 243 k-points that symmetry leaves distinct, and misses further points near the edges by about 2 meV.", "Each mass is that of one parabolic band with as many electrons and the same conductivity or Seebeck coefficient.", "The values without an axis are for grains of all orientations side by side.", "While one sign of carrier conducts, the coefficient depends on how the relaxation time changes with energy, and not on its length. The second set of values has scattering in proportion to the density of states, which in doped crystals missed measurements by more, nearly always falling short, and sometimes had the wrong sign.", "Doping only moves the Fermi level in the static crystal's bands, which is crude at 10²¹ per cm³. Phonon drag and polarons are left out, and whether the crystal can be so doped or so heated isn't calculated.", "The remaining notes are on the crystal's structure and ground state.", "The gap in r²SCAN is typically 20 to 30% too narrow, by our tests."], "caution": "Some of these results are doubtful; see the notes after them.", "values": {"net_doping_per_cm3": [1e+18, 1e+19, 1e+20, 1e+21], "seebeck_coefficient_microvolt_per_K": {"300 K": [-212, -73, -101, null], "600 K": [-335, -188, -173, null], "900 K": [-502, -332, -236, -125]}, "seebeck_coefficient_with_scattering_by_density_of_states_microvolt_per_K": {"300 K": [-162, -36, 76, null], "600 K": [-248, -80, 41, null], "900 K": [-332, -148, -7, -6]}, "seebeck_coefficient_by_axis_microvolt_per_K": {"a": {"300 K": [-212, -74, -102, null], "600 K": [-338, -192, -174, null], "900 K": [-506, -336, -237, -127]}, "c": {"300 K": [-212, -73, -97, null], "600 K": [-330, -181, -172, null], "900 K": [-493, -324, -234, -121]}}, "conductivity_over_relaxation_time_1e18_per_ohm_m_s": {"300 K": [0.25, 2.1, 13, null], "600 K": [0.21, 1.8, 12, null], "900 K": [0.15, 1.4, 11, 84]}, "conductivity_over_relaxation_time_by_axis_1e18_per_ohm_m_s": {"a": {"300 K": [0.25, 2.1, 14, null], "600 K": [0.21, 1.9, 13, null], "900 K": [0.15, 1.4, 11, 87]}, "c": {"300 K": [0.25, 2.1, 11, null], "600 K": [0.21, 1.8, 11, null], "900 K": [0.15, 1.3, 10, 77]}}, "undoped_seebeck_coefficient_microvolt_per_K": {"900 K": -472}, "undoped_seebeck_coefficient_with_scattering_by_density_of_states_microvolt_per_K": {"900 K": -861}, "undoped_seebeck_coefficient_by_axis_microvolt_per_K": {"a": {"900 K": -487}, "c": {"900 K": -441}}, "undoped_conductivity_over_relaxation_time_1e18_per_ohm_m_s": {"900 K": 0.00032}, "undoped_conductivity_over_relaxation_time_by_axis_1e18_per_ohm_m_s": {"a": {"900 K": 0.00032}, "c": {"900 K": 0.00031}}, "undoped_carriers_of_each_sign_per_cm3": {"900 K": 1600000000000000.0}, "fermi_level_above_the_conduction_band_bottom_eV": {"300 K": [0.01, 0.14, 0.33, null], "600 K": [-0.05, 0.1, 0.29, null], "900 K": [-0.18, 0.01, 0.23, 0.49]}, "conductivity_mass_in_electron_masses": {"300 K": [0.11, 0.13, 0.22, null], "600 K": [0.13, 0.15, 0.23, null], "900 K": [0.19, 0.2, 0.26, 0.34]}, "seebeck_mass_in_electron_masses": {"300 K": [0.11, 0.12, 0.78, null], "600 K": [0.15, 0.2, 0.81, null], "900 K": [0.36, 0.44, 0.94, 1.6]}, "highest_power_factor_over_relaxation_time_1e10_W_per_m_K2_s": {"300 K": 23, "600 K": 73, "900 K": 130}, "doping_at_that_power_factor_per_cm3": {"300 K": 5e+20, "600 K": 7e+20, "900 K": 1e+21}, "seebeck_coefficient_at_that_power_factor_microvolt_per_K": {"300 K": -68, "600 K": -104, "900 K": -125}, "with_a_coefficient_of_at_least_100_microvolt_per_K": {"highest_power_factor_over_relaxation_time_1e10_W_per_m_K2_s": {"300 K": 14}, "doping_at_that_power_factor_per_cm3": {"300 K": 1e+20}, "seebeck_coefficient_at_that_power_factor_microvolt_per_K": {"300 K": -100}}, "gap_of_these_bands_eV": 1.57}, "structure": {"cell": {"a": 5.69, "c": 11.279}, "sites": [["In", "4a", 0, 0, 0], ["Ga", "4b", 0, 0, 0.5], ["P", "8d", 0.2771, 0.25, 0.125]], "relaxed_in": "r²SCAN", "starting_structure": "a calculated one from the Alexandria database"}, "ground_state": {"method": "r²SCAN", "program": "dft", "energy_above_hull_meV_per_atom": 12, "magnetic_order": "none"}, "notes_on_the_results": {"notes": ["The bands have a gap of 1.57 eV, against a gap of 1.60 eV without spin–orbit coupling.", "Within 0.3 eV of their bottom, the conduction bands have minima at Γ (one valley).", "The undoped values hang on the gap, and the coefficient above all on the assumption that electrons and holes have the same relaxation time. At 900 K they hold only for a perfect crystal, since a real one's defects can outnumber so few carriers. At 900 K the coefficient can be tens of μV/K off, since the sums count no state over 18 kT from the Fermi level. At 300 and 600 K the gap is too wide for the sums to give them.", "A null Seebeck coefficient at one doping is where the Fermi level would lie over 0.5 eV beyond the gap, which wasn't calculated.", "The highest power factor is sought among the dopings of 10¹⁷ to 10²¹ per cm³ that give the coefficient the carriers' own sign, and leave the Fermi level within 0.5 eV of the gap. At 900 K it is still rising at one of those limits. At 300 K its coefficient is under 100 μV/K in size, so the carriers' own conduction of heat would leave a poor thermoelectric.", "The remaining notes are on the crystal's structure and ground state.", "Learned potentials relaxed some other structures of this formula and put them higher, and DFT didn't calculate them, so one may still be lower."], "on_the_method": {"known_error": "In our only tests with gaps over 1 eV in r²SCAN, on three oxides and TiCoSb, whose gaps reach 2.2 eV, it fell short of all 14 measured coefficients, typically by a third."}}, "run_times": {"this_property": ["r²SCAN+SOC single point with band energies, 4 runs (8 atoms, 75 k-points): from 10 s (bands at 19 k-points) to 27 s (bands at 118 k-points) on 16 vCPUs (AMD EPYC), summing to 78 s.", "BoltzTraP2, band interpolation and Boltzmann transport (8 atoms, 20 bands, 243 irreducible k-points): 11 s on 4 vCPUs (AMD EPYC).", "BoltzTraP2, band interpolation and search for valleys (8 atoms, 20 bands, 243 irreducible k-points): 11 s on 4 vCPUs (AMD EPYC).", "Together these used 22 vCPU-minutes."]}}